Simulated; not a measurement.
{"formula": "Ag2SnSe3", "space_group": "Imm2", "property": "point defect", "of": {"defect": "interstitial Se"}, "method": {"name": "r²SCAN+rVV10 supercell at one k-point, searched from several starting structures in PBEsol, corrected for its size, and set against HSE06's band edges", "program": "VASP 6.6.1, with our DFT code for the band edges and the permittivity, and pydefect 0.10.1 for the correction", "known_error": "This sort of defect wasn't checked systematically, but donors' levels deeper than 0.1 eV were 0.4 eV from measured ones on average, and anion vacancies' 0.6 eV; formation energies were 0.5 eV off for Schottky and Frenkel pairs, nearly all in halides, and a like calculation of neutral oxygen vacancies was 0.8 eV off; those tests had no host whose gap r²SCAN closes."}, "notes": ["Charges from 0 to −2 were calculated, in a supercell of 48 atoms whose images lie 10.4 Å apart. There, at one mean-value k-point, away from Γ, VASP relaxed nine defect structures with PBEsol, and then, with r²SCAN+rVV10, the best at each charge that the defect held. A relaxation stops, often at its first step in the second functional, once it is predicted to gain under 4 meV more in the first or 8 meV in the second, and that gain is counted. One that runs out of steps may have up to 50 meV left. The size correction (after Kumagai and Oba) uses a static permittivity of 10.0 to 13.0 by axis, from our DFT code's perturbation theory with r²SCAN. That functional gives this crystal next to no gap, so the permittivity is a rough one, from a coarse k-mesh that avoids the points of high symmetry, and with the response to a field in HSE06.", "Only its likeliest places were calculated, so a lower one may have been missed. Only the nearest neighbours are listed, so longer bonds may be left out.", "The values leave out spin–orbit coupling.", "The remaining notes are on the crystal's structure and ground state.", "r²SCAN+rVV10 puts Cu's and Ag's filled d levels too high, so such a compound's gap is typically 0.6 to 1.1 eV too narrow, and can close."], "caution": "Some of these results are doubtful; see the notes after them.", "structure": {"cell": {"a": 4.216, "b": 12.638, "c": 6.156}, "sites": [["Ag", "4d", 0, 0.3357, 0], ["Sn", "2a", 0, 0, 0.0338], ["Se", "2b", 0, 0.5, 0.2707], ["Se", "4d", 0, 0.1679, 0.2512]], "relaxed_in": "r²SCAN+rVV10", "starting_structure": "a calculated one from the Open Quantum Materials Database"}, "values": {"host_band_gap_eV": 0.11, "stable_charges": [0], "further_charges_may_be_stable": true, "transition_levels": [], "formation_energy_with_fermi_level_at_valence_band_top_eV": {"0": 0.98}, "formation_energy_with_fermi_level_in_mid_gap_eV": 0.98, "growth_for_these_energies": {"favours_the_defect": "most", "chemical_potentials_from_elements_at_0_K_eV": {"Se": -0.05}, "in_equilibrium_with": ["the phases into which the crystal would decompose, in its place", "solid SnSe₂ from the Materials Project", "solid AgSe₂ (structure by analogy)"]}, "opposite_growth": {"chemical_potentials_from_elements_at_0_K_eV": {"Se": -0.19}, "in_equilibrium_with": ["the phases into which the crystal would decompose, in its place", "solid Ag₈SnSe₆ from the Materials Project", "solid AgSnSe₂ from the Materials Project"], "adds_to_formation_energy_eV": 0.14}}, "ground_state": {"method": "r²SCAN+rVV10", "program": "our DFT code", "energy_above_hull_meV_per_atom": 34, "magnetic_order": "none"}, "notes_on_the_results": {"notes": ["Aligned by the mean electrostatic potential, HSE06's valence-band top lies 0.35 eV below r²SCAN+rVV10's, and its conduction-band bottom 0.19 eV below r²SCAN+rVV10's, whose bands overlap by 0.05 eV with the supercell's settings. Since its bands meet or nearly do, r²SCAN+rVV10's edges needn't be the same states as HSE06's, so whatever rests on them is rough. Unless it is said below, a deep level stays put while those edges move, so its depth changes by that edge's shift.", "The defect is neutral at every Fermi level, with no level in the gap.", "At a charge of 0, it has 1 Se at 2.32 Å, 1 Sn at 2.55 Å and 1 Ag at 2.83 Å, and one Se atom has moved 1.1 Å away from it.", "These energies put the crystal 34 meV per atom above its competing phases of other formulas, so it is taken as level with them, which narrows the chemical potentials' range or fixes them. From its element at 0 K, whatever else that would form, it costs 0.05 eV less.", "No run was made at a positive charge, since the search stops where PBEsol shows no level of the defect's own for more holes, so such a state isn't ruled out.", "With the Fermi level at the valence-band top, the formation energy is 2.23 eV at a charge of −1 and 2.99 eV at −2. By these runs those charges are never stable, and in a larger cell the defect may not keep them.", "The remaining notes are on the crystal's structure and ground state.", "Another structure of this formula, one built by analogy in space group Cc, lies 16 meV per atom below the crystal."]}, "run_times": {"this_property": ["Our DFT code, r²SCAN single point, 2 runs (6 atoms): 8 s (72 k-points) and 24 s (540 k-points) on 4 vCPUs (AMD EPYC).", "Our DFT code, r²SCAN single point with band energies, 2 runs (6 atoms, 320 k-points): 13 s (bands at 210 k-points) and 27 s (bands at 711 k-points) on 16 vCPUs (AMD EPYC).", "Our DFT code, r²SCAN single point with band energies, 3 runs (6 atoms): from 12 s (135 k-points, bands at 4 k-points) to 23 s (320 k-points, bands at 36 k-points) on 4 vCPUs (AMD EPYC), summing to 56 s.", "Our DFT code, HSE06 single point with band energies, 3 runs (6 atoms, 135 k-points): from 2.1 min (bands at 5 k-points) to 2.4 min (bands at 7 k-points) on 16 vCPUs (AMD EPYC), summing to 6.8 min.", "Our DFT code, HSE06 single point (6 atoms, 135 k-points): 65 s on 16 vCPUs (AMD EPYC).", "Our DFT code, r²SCAN DFPT permittivity and Born charges with their ground state, stopped by an error (6 atoms, 48 k-points): 80 s on 16 vCPUs (AMD EPYC).", "Our DFT code, HSE06 DFPT permittivity and Born charges with their ground state (6 atoms, 48 k-points): 24 min on 16 vCPUs (AMD EPYC).", "Our DFT code, r²SCAN DFPT Γ-point phonons with their ground state (6 atoms, 48 k-points): 8.5 min on 4 vCPUs (AMD EPYC).", "pydefect, finite-size charge corrections, 6 runs: 2 to 3 s each on 4 vCPUs, summing to 15 s.", "Its runs, timed or not, include those on the perfect crystal, and any on an element, but not those behind its hull of competing phases."]}}